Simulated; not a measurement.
{"formula": "K2Sr3Si3O10", "space_group": "C2/c", "property": "band gap", "method": {"name": "HSE06, without phonons or spin–orbit coupling, but for the values that name the coupling", "program": "dft"}, "values": {"band_gap_eV": 6.33, "gap_type": "direct", "valence_top_at": "Γ", "conduction_bottom_at": "Γ", "least_direct_gap_eV": 6.33, "band_gap_with_spin_orbit_eV": 6.33}, "structure": {"cell": {"a": 10.676, "b": 10.92, "c": 10.098, "beta": 117.83}, "sites": [["K", "8f", 0.1553, 0.1278, 0.0209], ["Sr", "4e", 0, 0.1218, 0.25], ["Sr", "8f", 0.1096, 0.3825, 0.4837], ["Si", "4e", 0, 0.6695, 0.25], ["Si", "8f", 0.2146, 0.1361, 0.7102], ["O", "8f", 0.0586, 0.4049, 0.9035], ["O", "8f", 0.1268, 0.3109, 0.2324], ["O", "8f", 0.1285, 0.2391, 0.761], ["O", "8f", 0.1379, 0.1367, 0.5264], ["O", "8f", 0.2007, 0.0055, 0.7772]], "relaxed_in": "r²SCAN", "starting_structure": "a guess, made by putting other elements into another crystal's structure, and relaxing or resizing it with learned potentials"}, "ground_state": {"method": "r²SCAN", "program": "dft", "energy_above_hull_meV_per_atom": 0, "band_gap_eV": 5.32, "magnetic_order": "none"}, "notes_on_the_results": {"notes": ["Spin–orbit coupling doesn't change the gap in r²SCAN on this structure, and so is taken not to change HSE06's."], "on_the_method": {"known_error": "In our tests on 19 crystals other than halides to which it gave over 6 eV, HSE06 missed the measured gap, mostly an edge of absorption, by 0.65 eV on average, and was usually too narrow."}}, "run_times": {"this_property": ["HSE06 single point with band energies (36 atoms, 12 k-points, bands at 3 k-points): 46 s on 16 vCPUs (Intel Xeon).", "r²SCAN+SOC single point with band energies (36 atoms, 3×3×3 k-mesh, with a search for the band edges over many further k-points): 18 s on 16 vCPUs (AMD EPYC).", "Together these used 17 vCPU-minutes.", "Of these, the runs added for a study of the band edges with spin–orbit coupling (methods run: r²SCAN+SOC) used 4.8 vCPU-minutes.", "A calculation may also rest on runs that weren't added for it."]}}